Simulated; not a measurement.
{"formula": "GdHBrCl", "space_group": "P-3m1", "property": "magnetic ground state among collinear orders", "method": {"name": "r²SCAN+rVV10", "program": "dft", "known_error": "On compounds whose moments are Gd's in our tests, it told rightly whether a magnet has a net moment or is an antiferromagnet in 74 of 88, and gave a net moment to 14 of the 68 antiferromagnets. Its competing phases and elements may have used any of our builds. Put on one zero, their energies agreed within 0.13 meV per atom in nine of ten, but about one magnetic run in fifty ended in another state."}, "notes": ["The moments are spins alone, and a site's is that within a sphere whose radius is about 0.4 of its atom's shortest bond.", "The gap of a halide in r²SCAN+rVV10 is typically 25 to 35% too narrow, by our tests.", "The nearest spins form triangles, whose three spins can't all be opposed. So a non-collinear order, which this search leaves out, may be lower."], "caution": "Some of these results are doubtful; see the notes after them.", "structure": {"cell": {"a": 3.824, "c": 13.444}, "sites": [["Gd", "2c", 0, 0, 0.2379], ["H", "2d", "1/3", "2/3", 0.2394], ["Br", "2d", "1/3", "2/3", 0.6178], ["Cl", "2d", "1/3", "2/3", 0.8911]], "relaxed_in": "r²SCAN+rVV10", "starting_structure": "a calculated one from the Open Quantum Materials Database"}, "values": {"magnetic_order": "antiferromagnetic", "kind_of_order_is_decided_in_this_method": true, "net_moment_μB_per_formula_unit": 0.0, "site_moments_μB": {"Gd": [6.84, -6.84]}, "list_of_orders": [{"order": "the ground state's order (spins opposed in 2/3 of the Gd–Gd pairs at 3.82 Å, all at 6.40 Å, 1/3 at 6.62 Å and all at 7.05 Å)", "energy_meV_per_magnetic_atom": -3.4}, {"order": "spins opposed in 2/3 of the Gd–Gd pairs at 3.82 Å, none at 6.40 Å, 2/3 at 6.62 Å and none at 7.05 Å", "energy_meV_per_magnetic_atom": -3.4}, {"order": "spins opposed in 2/3 of the Gd–Gd pairs at 3.82 Å, all at 6.40 Å, 2/3 at 6.62 Å and none at 7.05 Å", "energy_meV_per_magnetic_atom": -3.4}, {"order": "spins opposed in 2/3 of the Gd–Gd pairs at 3.82 Å, none at 6.40 Å, 1/3 at 6.62 Å and none at 7.05 Å", "energy_meV_per_magnetic_atom": -3.4}, {"order": "parallel spins", "energy_meV_per_magnetic_atom": 0}]}, "ground_state": {"method": "r²SCAN+rVV10", "program": "dft", "energy_above_hull_meV_per_atom": 0}, "notes_on_the_results": {"notes": ["By their coarse meshes of k-points, the list's energies can be several meV off.", "Spins are opposed in 2/3 of the Gd–Gd pairs at 3.82 Å.", "This is the lowest state found from ten collinear starts. The list's distances and energies, per Gd, are from rougher runs with fewer k-points, on the structure relaxed from parallel spins. With the full k-points, and relaxed only where that promised a gain, this state lies 3.4 meV per Gd below parallel spins. Relaxing this order promised next to no gain, so its structure is the one to which the parallel start relaxed. The list leaves out further states, from −3.4 up."]}}